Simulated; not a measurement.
{"formula": "HfCo4Al", "space_group": "F-43m", "property": "plasma frequency and Fermi velocity", "method": {"name": "r²SCAN", "program": "The DFT code and BoltzTraP2 26.3.1", "known_error": "In our tests on 28 metals, its plasma frequencies missed the measured ones by 13% in the median and were mostly too high, most of all in the magnets Fe and FeSn, at 1.7 and 2.6 times the measured."}, "notes": ["BoltzTraP2 interpolated the bands from 220 irreducible k-points. The sums over the Fermi surface are at 300 K, without spin–orbit coupling. The plasma frequency is Drude's, unscreened. All electrons are taken to have one mean free path λ, which isn't calculated. Correlations that make electrons heavier are left out.", "These are the figures of the magnetic order that is given, and can change much with that order.", "The remaining notes are on the crystal's structure and ground state.", "r²SCAN puts the magnetic metals Cr, Fe and Co too low in energy beside many of their compounds, so one that has been made can seem unstable, most of all where that element is among its competing phases.", "r²SCAN can give a metal moments that are too large, or that the real one lacks, and can choose the wrong order."], "structure": {"cell": {"a": 6.753}, "sites": [["Hf", "4a", 0, 0, 0], ["Co", "16e", 0.6253, 0.6253, 0.6253], ["Al", "4c", 0.25, 0.25, 0.25]], "relaxed_in": "r²SCAN", "starting_structure": "a calculated one from the Alexandria database"}, "values": {"plasma_frequency_eV": 3.06, "rms_fermi_velocity_1e5_m_per_s": 2.07, "resistivity_times_mean_free_path_1e-16_ohm_m2": 12.2, "spin_polarisation_of_current_percent": 1}, "ground_state": {"method": "r²SCAN", "program": "dft", "energy_above_hull_meV_per_atom": 89, "magnetic_order": "ferromagnetic"}, "notes_on_the_results": {"notes": ["The mean plasma frequency is 2.17 eV for the majority spin and 2.16 eV for the minority spin, which add in squares. In these sums the two spins have 0.19 and 0.88 states per eV and atom, with root-mean-square velocities of 3.48 and 1.61 × 10⁵ m/s. With one relaxation time, the current's spin polarisation is 1%, in favour of the majority spin."]}, "run_times": {"this_property": ["r²SCAN single point with band energies, 2 runs (6 atoms, 12×12×12 k-mesh, spin-polarised): 27 s (bands at 45 k-points) and 33 s (bands at 104 k-points) on 4 vCPUs (AMD EPYC).", "r²SCAN single point with band energies, 3 runs (6 atoms, 12×12×12 k-mesh, spin-polarised): from 14 s (bands at 220 k-points) to 23 s (bands at 320 k-points) on 16 vCPUs (AMD EPYC), summing to 58 s.", "BoltzTraP2, band interpolation and Boltzmann transport, 3 runs (6 atoms, 12 bands): from 6 s (45 irreducible k-points) to 8 s (104 irreducible k-points) on 4 vCPUs (AMD EPYC), summing to 21 s.", "Together these used 21 vCPU-minutes."]}}